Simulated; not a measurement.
{"formula": "ErSi2", "space_group": "P6/mmm", "property": "formation and cohesive energy", "units": {"formation energy": "eV per atom"}, "notes": ["These energies are for 0 K, without zero-point motion, and without spin–orbit coupling unless their method names it.", "The starting structure is a calculated one from the Materials Project, with 3 atoms in the primitive cell.", "The real crystal lacks some of its Si. This is the ideal structure, with none missing.", "Our PAW files hold the 4f electrons of Er in the core, as those of a trivalent ion, so its 4f moments and levels are left out unless a method treats that shell by name.", "A method without structure_from relaxed the crystal itself. Its time sums all of its runs on this crystal, with any search of magnetic orders. A method with structure_from starts from that ground state, whose runs its time leaves out, and so does one with relaxed_again_from, which then relaxes the crystal by its own method. Runs on elements and free atoms, which many crystals share, are mostly left out too. Machines differ, so like runs' times can differ severalfold. K-points are counted before symmetry."], "calculated": {"learned potentials": [{"method": "MACE-MPA-0 (a learned potential that was trained on PBE), at its own relaxed structure and not DFT's", "program": "UPET 0.3.1; MACE 0.3.16; ASE 3.30", "values": {"formation energy": -0.501}, "vCPU_hours": 0.2, "longest_run": "The learned potentials MACE-MPA-0 and PET-OMat, relaxation in each (27 atoms): 28 s on 4 vCPUs (AMD EPYC)", "time_is_shared_with": ["PET-OMat"]}, {"method": "PET-OMat (a learned potential that was trained on PBE), at its own relaxed structure and not DFT's", "program": "UPET 0.3.1; MACE 0.3.16; ASE 3.30", "values": {"formation energy": -0.505}, "vCPU_hours": 0.2, "longest_run": "The learned potentials MACE-MPA-0 and PET-OMat, relaxation in each (27 atoms): 28 s on 4 vCPUs (AMD EPYC)", "time_is_shared_with": ["MACE-MPA-0"]}], "the local density approximation": [{"method": "LDA", "program": "our DFT code", "notes": ["Its PAW files were made for PBE, and in tests two programs' LDA formation energies typically differed by 0.01 eV per atom, and by 0.02 in oxides."], "values": {"formation energy": -0.577}, "vCPU_hours": 0.2, "longest_run": "Our DFT code, LDA relaxation (3 atoms, 5,202 k-points, 5 steps): 57 s on 4 vCPUs (Intel Xeon)"}], "GGAs": [{"method": "AM05", "program": "VASP 6.6.1", "values": {"formation energy": -0.593}}, {"method": "BLYP", "program": "our DFT code", "values": {"formation energy": -0.27}, "vCPU_hours": 0.17, "longest_run": "Our DFT code, BLYP relaxation (3 atoms, 4,352 k-points, 5 steps): 53 s on 4 vCPUs (Intel Xeon)"}, {"method": "PBE", "program": "VASP 6.6.1", "values": {"formation energy": -0.488}}, {"method": "PBE", "program": "our DFT code", "values": {"formation energy": -0.486}, "vCPU_hours": 0.22, "longest_run": "Our DFT code, PBE relaxation (3 atoms, 4,352 k-points, 5 steps): 56 s on 4 vCPUs (Intel Xeon)"}, {"method": "PBEsol", "program": "our DFT code", "values": {"formation energy": -0.573}, "vCPU_hours": 0.21, "longest_run": "Our DFT code, PBEsol relaxation (3 atoms, 4,608 k-points, 5 steps): 51 s on 4 vCPUs (Intel Xeon)"}, {"method": "PBEsol", "program": "VASP 6.6.1", "values": {"formation energy": -0.576}}, {"method": "revPBE", "program": "our DFT code", "values": {"formation energy": -0.46}, "vCPU_hours": 0.19, "longest_run": "Our DFT code, revPBE relaxation (3 atoms, 4,352 k-points, 5 steps): 56 s on 4 vCPUs (Intel Xeon)"}, {"method": "RPBE", "program": "our DFT code", "values": {"formation energy": -0.449}, "vCPU_hours": 0.17, "longest_run": "Our DFT code, RPBE relaxation (3 atoms, 4,352 k-points, 5 steps): 54 s on 4 vCPUs (Intel Xeon)"}], "GGAs with dispersion forces": [{"method": "BEEF-vdW", "program": "VASP 6.6.1", "values": {"formation energy": -0.453}}, {"method": "optB86b-vdW", "program": "VASP 6.6.1", "values": {"formation energy": -0.506}}, {"method": "optB88-vdW", "program": "VASP 6.6.1", "values": {"formation energy": -0.427}}, {"method": "PBE+D3", "program": "our DFT code", "values": {"formation energy": -0.572}, "vCPU_hours": 0.2, "longest_run": "Our DFT code, PBE+D3 relaxation (3 atoms, 4,608 k-points, 5 steps): 58 s on 4 vCPUs (Intel Xeon)"}, {"method": "rev-vdW-DF2", "program": "VASP 6.6.1", "values": {"formation energy": -0.496}}, {"method": "revPBE+D3", "program": "our DFT code", "values": {"formation energy": -0.616}, "vCPU_hours": 0.17, "longest_run": "Our DFT code, revPBE+D3 relaxation (3 atoms, 5,202 k-points, 5 steps): 57 s on 4 vCPUs (Intel Xeon)"}, {"method": "rVV10", "program": "VASP 6.6.1", "values": {"formation energy": -0.37}}, {"method": "vdW-DF-cx", "program": "VASP 6.6.1", "values": {"formation energy": -0.551}}, {"method": "vdW-DF2", "program": "VASP 6.6.1", "values": {"formation energy": -0.183}}, {"method": "vdW-DF3-opt2", "program": "VASP 6.6.1", "values": {"formation energy": -0.504}}, {"method": "BEEF-vdW, with its ensemble's spread", "program": "VASP 6.6.1", "relaxed_again_from": "r²SCAN", "uncertainty_of_the_calculation": {"formation energy": 0.18}, "values": {"formation energy": -0.453}}], "meta-GGAs": [{"method": "LAK", "program": "VASP 6.6.1", "values": {"formation energy": -0.375}}, {"method": "MS2", "program": "VASP 6.6.1", "values": {"formation energy": -0.372}}, {"method": "OFR2", "program": "VASP 6.6.1", "notes": ["In our tests this functional took one or more elements, which it isn't run on, to energies that seem too low by over 0.1 eV per atom. A compound could do the same."], "values": {"formation energy": -0.501}}, {"method": "revTPSS", "program": "VASP 6.6.1", "notes": ["In our tests this functional took one or more elements, which it isn't run on, to energies that seem too low by over 0.1 eV per atom. A compound could do the same."], "values": {"formation energy": -0.618}}, {"method": "r²SCAN+D3", "program": "our DFT code", "values": {"formation energy": -0.558}, "vCPU_hours": 0.2, "longest_run": "Our DFT code, r²SCAN+D3 relaxation (3 atoms, 4,352 k-points, 6 steps): 40 s on 4 vCPUs (Intel Xeon)"}, {"method": "SCAN", "program": "VASP 6.6.1", "values": {"formation energy": -0.455}}], "hybrid functionals": [{"method": "HSE06+D3", "program": "our DFT code", "values": {"formation energy": -0.615}, "vCPU_hours": 0.68, "longest_run": "Our DFT code, HSE06+D3 relaxation (3 atoms, 8×8×8 k-mesh, 6 steps): 94 s on 16 vCPUs (Intel Xeon)"}, {"method": "r²SCAN0", "program": "our DFT code", "values": {"formation energy": -0.475}, "vCPU_hours": 0.46, "longest_run": "Our DFT code, r²SCAN0 relaxation (3 atoms, 8×8×8 k-mesh, 5 steps): 67 s on 16 vCPUs (AMD EPYC)"}], "the RPA": [{"method": "RPA", "program": "VASP 6.6.1", "structure_from": "r²SCAN", "uncertainty_of_the_calculation": {"formation energy": 0.06}, "notes": ["The RPA's orbitals, r²SCAN's and not PBEsol's, were chosen here partly because they matched measured energies and volumes slightly better, in tests that may have included this crystal."], "values": {"formation energy": -0.45}}]}, "without_a_value": [{"methods": ["HSE06 in VASP"], "why": "Our set-up doesn't run it."}, {"methods": ["r²SCAN in ABINIT"], "why": "Our set-up doesn't run it."}, {"methods": ["r²SCAN-L in VASP"], "why": "Our set-up doesn't run it."}, {"methods": ["AFQMC on cohesion, on r²SCAN in our DFT code"], "why": "Our set-up doesn't run it: AFQMC isn't set up for Er, for want of an atomic dataset with which its Hartree–Fock and RPA parts are known to be sound."}, {"methods": ["diffusion Monte Carlo on cohesion, on r²SCAN in our DFT code"], "why": "Our set-up doesn't run it: This tool has no energy for a free atom of Er."}]}